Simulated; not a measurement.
{"formula": "Ti2V(PO4)3", "space_group": "R-3c", "property": "band gap", "method": {"name": "HSE06, without phonons or spin–orbit coupling", "program": "dft", "known_error": "In our tests on seven magnetic oxides of Ti or V, HSE06's gap was 0.9 to 2.2 eV wider than the measured one."}, "notes": ["HSE06's band edges were sought on its k-mesh, at points where the ground state's bands lie at or near their edges, and where its own levels pointed to a narrower gap. So a place that symmetry doesn't fix is usually taken from those bands, and is only rough.", "HSE06 can hold up moments and open a false gap in a compound that is really a metal, as many with one d electron or a mixed valence are.", "Coordinates of k are in the reciprocal axes of the conventional cell.", "The remaining notes are on the crystal's structure and ground state.", "r²SCAN+U can choose the wrong magnetic order, or give one to a crystal that really has none."], "caution": "Some of these results are doubtful; see the notes after them.", "structure": {"cell": {"a": 8.616, "c": 20.692}, "sites": [["Ti", "12c", 0, 0, 0.1436], ["V", "6b", 0, 0, 0], ["P", "18e", 0.2939, 0, 0.25], ["O", "36f", 0.0062, 0.1964, 0.3105], ["O", "36f", 0.0185, 0.1847, 0.9235]], "relaxed_in": "r²SCAN+U (U = 1.4 eV on Ti and 1 eV on V)", "starting_structure": "a calculated one from the Materials Project"}, "values": {"band_gap_eV": 0.41, "gap_type": "direct", "valence_top_at": "near k = (0, 0, 0.98)", "conduction_bottom_at": "near k = (0, 0, 0.98)", "least_direct_gap_eV": 0.41, "sizes_of_the_largest_moments_within_atomic_spheres_μB": {"V": 2.33, "Ti": 0.35}}, "ground_state": {"method": "r²SCAN+U", "program": "dft", "energy_above_hull_meV_per_atom": 15, "band_gap_eV": 0.22, "magnetic_order": "ferrimagnetic", "kind_of_order_is_decided_in_this_method": false}, "notes_on_the_results": {"notes": ["Those differ slightly, which adds to the error of any difference between the runs, and can by itself fail a check.", "Both edges belong to the minority spin.", "The remaining notes are on the crystal's structure and ground state.", "The magnetic order is undecided, since the lowest states are too close to rank with confidence."]}, "run_times": {"this_property": ["HSE06 single point with band energies, 3 runs (36 atoms, 16 k-points, spin-polarised): from 82 s to 2.9 min (both of those: bands at 5 k-points) on 16 vCPUs (AMD EPYC), summing to 6.7 min.", "PBEsol+U single point (36 atoms, 9 k-points, spin-polarised): 21 s on 4 vCPUs (AMD EPYC).", "PBEsol+U search for the lowest filling of the orbitals (36 atoms, 9 k-points, spin-polarised, light settings): 4.5 min on 4 vCPUs (AMD EPYC).", "PBEsol+U single point (36 atoms, 9 k-points, spin-polarised): 21 s on 4 vCPUs (AMD EPYC).", "Together these used 2.1 vCPU-hours."]}}